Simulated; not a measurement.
{"material": "amorphous Si₃₈B₃₂Al₃₀ oxide", "family": "silicate glasses and oxynitrides", "design": {"base": "Si", "second": "Al", "second_percent": 30, "third": "B", "third_percent": 32, "fourth": null, "fourth_percent": 0, "nitrogen": 0}, "nominal_atomic_percent": {"Al": 11.15, "B": 11.9, "O": 62.83, "Si": 14.13}, "method": "One cell of this glass, which learned potentials quenched from the melt and DFT then relaxed. One cell's values scatter about the glass's. Springs kept the hot anions from pairing. So fast a quench leaves more disorder than a real glass has, and the composition may really crystallise or unmix. VASP then calculated the cells in r²SCAN+rVV10 at one k-point, without spin. A cell counts as relaxed if no force is over 0.15 eV/Å. A learned potential proposes how the ions follow a strain or a field, and directions in which it slides are pinned. That can leave one cell's modulus a fifth too high. The moduli are Voigt's averages, an upper bound. Neighbours are counted within 1.32 times the cation's usual distance to its three nearest anions, and their means are over the cations. The mean bond length averages each kind of bond's median. The formation energy is from the elements' crystals and molecules, whose runs had their own cutoff and k-meshes, with no correction. The electrons' responses are plain r²SCAN's. The spectrum is of independent electrons on a finer mesh, with the empty bands raised by HSE06's shift. Tauc's line is fitted where α is 30,000 to 200,000 per cm, and no gap is given where it ends well below the cells' lowest transitions. The index is at 633 nm, from ε∞ in a finite field, with that spectrum's dispersion.", "check_against_measurements": {"summary": "Against measurements on dense films and bulk glasses of oxides and oxynitrides, this method's mean error, and its root-mean-square error in a change, were: density 1% low and 5% (45 cases); Young's modulus 18% low and 21% (29 cases); index 1% high and 3% (34 cases); dielectric constant κ 3% low and 37% (76 cases); Tauc gap 13% low and 23% (31 cases, and 1 with no value). Over amorphous materials of all sorts, they were 1% high and 2% for 50 bond lengths, and 1% high and 13% for 53 coordination numbers. No formation energy or thermal conductivity was compared.", "properties": {"density": {"bar": "met", "least_change_taken_as_resolved": "12%"}, "Young's modulus": {"bar": "missed, with an error in a change of 21% (23% among films), against a bar of 11% and 64% for predicting no change", "least_change_taken_as_resolved": "26%"}, "refractive index": {"bar": "missed, with an error in a change of 4.1% among films, against a bar of 3.5% and 19% for predicting no change", "least_change_taken_as_resolved": "7%"}, "dielectric constant κ": {"bar": "missed, with an error in a change of 37% (45% among films), against a bar of 15% and 90% for predicting no change", "least_change_taken_as_resolved": "57%"}, "Tauc gap": {"bar": "missed, with an error in a change of 23%, against a bar of 9% and 39% for predicting no change", "least_change_taken_as_resolved": "26%"}, "mean bond length": {"bar": "missed, with an error in a change of 2.7% among films, against a bar of 2% and 22% for predicting no change", "least_change_taken_as_resolved": "4%"}, "mean coordination number": {"bar": "missed, with an error in a change of 13% (15% among films), against a bar of 10% and 69% for predicting no change", "least_change_taken_as_resolved": "17%"}}}, "atoms_in_the_cell": {"Al": 12, "B": 12, "O": 64, "Si": 14}, "density_g_per_cm3": 2.449, "youngs_modulus_gpa": 68.523, "mean_coordination": 3.737, "mean_bond_length_angstrom": 1.599, "formation_energy_ev_per_atom": -2.874, "bulk_modulus_gpa": 45.896, "shear_modulus_gpa": 27.384, "failures": [], "structure_from_the_learned_potential": {"cubic_cell_side_angstrom": 10.834, "positions_angstrom": {"Al": [[5.338, 3.089, 0.701], [0.589, 1.404, 6.84], [1.503, 5.257, 3.964], [10.454, 10.737, 9.376], [6.902, 3.766, 3.167], [5.829, 1.866, 5.605], [3.911, 7.289, 10.726], [6.629, 5.591, 9.617], [3.542, 5.864, 6.422], [8.364, 7.76, 5.08], [0.304, 4.475, 0.859], [5.988, 9.861, 6.223]], "B": [[4.25, 0.638, 1.145], [2.219, 2.88, 10.382], [2.45, 8.432, 6.531], [2.785, 3.731, 1.923], [5.787, 7.206, 5.032], [5.786, 4.345, 7.377], [10.595, 1.067, 2.763], [8.163, 1.353, 6.335], [9.305, 5.142, 4.377], [9.285, 2.634, 4.291], [5.59, 6.426, 2.674], [1.427, 4.09, 6.418]], "O": [[2.721, 7.222, 7.023], [0.104, 8.544, 2.081], [1.236, 4.738, 7.607], [10.672, 9.183, 8.362], [6.222, 5.276, 2.6], [2.516, 6.652, 3.621], [10.262, 2.171, 3.506], [2.325, 4.795, 5.574], [5.873, 9.252, 7.868], [4.777, 1.519, 0.266], [0.846, 2.942, 6.081], [4.335, 4.845, 7.752], [8.612, 8.08, 9.629], [5.806, 3.275, 6.633], [8.423, 6.043, 4.772], [4.101, 3.641, 1.797], [3.441, 9.376, 6.389], [7.044, 3.18, 1.368], [3.02, 0.035, 0.961], [0.601, 10.316, 10.72], [2.997, 3.318, 9.385], [1.174, 8.754, 6.114], [8.158, 1.661, 7.655], [0.199, 4.641, 9.986], [10.564, 1.502, 8.51], [2.005, 3.958, 2.964], [6.124, 2.563, 4.066], [3.484, 9.041, 3.084], [10.438, 0.046, 6.327], [2.164, 0.769, 7.036], [3.177, 5.904, 9.998], [7.93, 5.145, 10.642], [5.701, 7.083, 9.785], [10.2, 6.474, 8.223], [4.015, 8.816, 9.904], [5.308, 4.321, 10.155], [8.923, 2.104, 5.474], [8.535, 9.201, 1.167], [8.795, 8.555, 3.641], [0.871, 1.156, 1.975], [7.166, 0.539, 5.888], [5.464, 9.981, 4.551], [9.799, 10.816, 2.816], [3.156, 0.381, 4.485], [8.635, 3.87, 3.919], [1.657, 1.686, 10.328], [0.536, 5.979, 1.674], [9.337, 8.434, 6.324], [5.733, 7.342, 3.654], [4.865, 0.356, 2.33], [2.404, 7.699, 1.106], [4.552, 6.877, 1.728], [6.505, 9.496, 10.395], [9.601, 3.894, 7.946], [8.529, 2.631, 10.041], [4.782, 0.704, 6.48], [1.96, 3.645, 0.719], [8.808, 10.683, 9.815], [4.994, 6.306, 5.622], [6.745, 5.038, 7.977], [0.272, 7.579, 10.401], [10.643, 5.191, 4.373], [6.69, 8.05, 5.677], [9.652, 3.728, 1.317]], "Si": [[3.291, 0.158, 6.111], [8.342, 3.713, 0.413], [1.536, 0.519, 0.636], [4.269, 10.365, 3.596], [9.508, 9.261, 2.444], [3.23, 7.582, 2.565], [0.74, 7.457, 1.094], [3.883, 4.657, 9.343], [10.6, 9.318, 6.625], [9.179, 2.473, 8.585], [10.717, 4.953, 8.475], [10.118, 7.771, 9.154], [5.523, 8.754, 9.331], [8.098, 9.42, 10.478]]}}, "structure_relaxed_by_dft": {"cubic_cell_side_angstrom": 10.825, "positions_angstrom": {"Al": [[5.355, 3.071, 0.67], [0.598, 1.396, 6.843], [1.508, 5.245, 3.97], [10.453, 10.726, 9.373], [6.894, 3.757, 3.151], [5.824, 1.871, 5.599], [3.897, 7.286, 10.719], [6.632, 5.603, 9.608], [3.535, 5.855, 6.421], [8.355, 7.763, 5.082], [0.301, 4.48, 0.854], [6.009, 9.863, 6.212]], "B": [[4.268, 0.63, 1.126], [2.202, 2.889, 10.383], [2.43, 8.411, 6.532], [2.802, 3.729, 1.923], [5.774, 7.213, 5.031], [5.79, 4.348, 7.367], [10.6, 1.074, 2.755], [8.171, 1.344, 6.32], [9.303, 5.14, 4.368], [9.291, 2.638, 4.28], [5.579, 6.418, 2.669], [1.43, 4.075, 6.414]], "O": [[2.696, 7.2, 7.031], [0.096, 8.55, 2.095], [1.235, 4.724, 7.605], [10.663, 9.176, 8.36], [6.217, 5.269, 2.594], [2.501, 6.655, 3.628], [10.28, 2.178, 3.507], [2.329, 4.785, 5.574], [5.859, 9.247, 7.854], [4.817, 1.495, 0.241], [0.849, 2.925, 6.079], [4.331, 4.844, 7.742], [8.583, 8.073, 9.603], [5.803, 3.272, 6.63], [8.426, 6.054, 4.758], [4.114, 3.61, 1.757], [3.42, 9.354, 6.392], [7.044, 3.178, 1.36], [3.036, 0.029, 0.931], [0.603, 10.299, 10.716], [2.996, 3.319, 9.39], [1.153, 8.734, 6.103], [8.164, 1.651, 7.641], [0.191, 4.622, 9.974], [10.563, 1.502, 8.508], [2.06, 3.959, 2.99], [6.115, 2.563, 4.06], [3.476, 9.04, 3.071], [10.422, 0.05, 6.33], [2.165, 0.752, 7.049], [3.173, 5.898, 9.991], [7.933, 5.145, 10.628], [5.689, 7.084, 9.781], [10.19, 6.467, 8.212], [3.995, 8.812, 9.891], [5.318, 4.318, 10.135], [8.911, 2.102, 5.453], [8.524, 9.167, 1.16], [8.781, 8.588, 3.662], [0.905, 1.135, 1.993], [7.166, 0.53, 5.876], [5.453, 9.958, 4.549], [9.767, 0.012, 2.777], [3.145, 0.373, 4.489], [8.625, 3.871, 3.904], [1.64, 1.692, 10.335], [0.524, 5.977, 1.681], [9.313, 8.425, 6.341], [5.719, 7.334, 3.65], [4.858, 0.361, 2.332], [2.387, 7.696, 1.106], [4.533, 6.867, 1.723], [6.488, 9.494, 10.387], [9.582, 3.891, 7.928], [8.522, 2.628, 10.03], [4.786, 0.699, 6.468], [1.948, 3.659, 0.732], [8.808, 10.673, 9.814], [4.983, 6.314, 5.629], [6.742, 5.056, 7.966], [0.248, 7.574, 10.401], [10.644, 5.167, 4.384], [6.686, 8.054, 5.672], [9.651, 3.718, 1.319]], "Si": [[3.292, 0.147, 6.116], [8.341, 3.711, 0.413], [1.547, 0.509, 0.639], [4.264, 10.358, 3.595], [9.486, 9.274, 2.444], [3.214, 7.58, 2.564], [0.723, 7.461, 1.102], [3.886, 4.654, 9.333], [10.58, 9.308, 6.628], [9.175, 2.468, 8.576], [10.703, 4.946, 8.464], [10.096, 7.764, 9.143], [5.506, 8.753, 9.319], [8.082, 9.412, 10.467]]}}, "run_times": ["melt and quench on the learned potential PET-MAD-S 1.6 (with VASP's single points, to correct its pressure), 4 runs (97 to 102 atoms): 2,565 to 8,352 s each on 4 vCPUs (AMD EPYC, Intel Xeon).", "r²SCAN+rVV10 relaxation in VASP, 6 runs (97 to 102 atoms): 242 to 401 s each on 16 vCPUs (AMD EPYC).", "r²SCAN response to a field in VASP, 4 runs (97 to 102 atoms): 1,036 to 1,810 s each on 16 vCPUs (AMD EPYC).", "r²SCAN+rVV10 force constants in VASP, 4 runs (97 to 102 atoms): 503 to 713 s each on 16 vCPUs (AMD EPYC).", "r²SCAN+rVV10 elastic constants in VASP, 6 runs (97 to 102 atoms): 629 to 1,206 s each on 16 vCPUs (AMD EPYC, Intel Xeon).", "HSE06 levels in VASP, 4 runs (97 to 102 atoms): 135 to 158 s each on 16 vCPUs (AMD EPYC, Intel Xeon).", "r²SCAN optical spectrum in VASP, 4 runs (97 to 102 atoms): 334 to 415 s each on 16 vCPUs (AMD EPYC, Intel Xeon).", "melt and quench on the learned potential PET-MAD-S 1.6, 2 runs (97 to 102 atoms): 2,773 to 7,782 s each on 4 vCPUs (AMD EPYC, Intel Xeon).", "r²SCAN response to a field in VASP (again, by damped steps, as the Born charges had missed their sum rule) (102 atoms): 1,455 s on 16 vCPUs (Intel Xeon)."]}